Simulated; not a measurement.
{"film": "amorphous InGaZnO₄", "defect": "one H in an oxygen vacancy", "method": "Plane-wave PAW DFT in VASP 6.6.1, with the potentials In_d, Ga_d_GW, Zn, O and H, at 450 eV, in a periodic amorphous cell of about 72 metal atoms, made self-consistent at the one k-point (¼, ¼, ¼). Each run begins with a rough one in PBEsol, which in a charged cell gives a BRMIX warning, as it starts from neutral atoms. Every run is a single point at a structure that r²SCAN relaxed in our DFT code, in a cell that a learned potential had quenched. A defect's structure is a minimum from a search about one site. It needn't be the lowest there, nor its charge the stable one. The cell has one defect for about 100 O, and a uniform background cancels any charge. Its O are matched to the perfect film's by the least movement, which also names any vacant site, and a distance from the defect is from the nearest of that site and its H. r²SCAN and LAK are meta-GGAs, and HSE06 is a screened hybrid. A quadrupole coupling, as NMR sees it, is C_Q = eQV_zz/h, where V_zz is the largest principal value in size of the electric field gradient at the nucleus, with the atoms at rest and no spin. η is that tensor's asymmetry, from 0 to 1, and near 1 the sign of C_Q means little. Q is 2.85783 for ²H, −25.58 for ¹⁷O, 772 for ¹¹⁵In, 107 for ⁷¹Ga and 122 for ⁶⁷Zn, in mb (Pyykkö, Mol. Phys. 116, 1328, 2018), the last good to 8%. The cores are frozen, so their polarisation is left out. The atoms described are any H, any hydroxyl's O, the nearest metal to any H on metal and, where electrons are trapped, the nearby metal or pair of metals whose spheres gain most s electrons in r²SCAN. Beside an H, those must also match the metals that hold the electrons in our DFT code. If that leaves no O or no metal, the most changed one is added, which is that within 4 Å whose 1s level the defect moves most, up or down. In, Ga and Zn count as bonded to O within 2.65, 2.35 and 2.5 Å, and to H within 2.45, 2.2 and 2.25, and H to O within 1.3.", "film's_making": "The film is modelled by 8 cubic, periodic and stoichiometric cells of 168 atoms, with no surface and no hydrogen of their own. A learned potential cooled each from a melt, at 10 K/ps from 1,900 to 700 K, at no pressure. r²SCAN relaxed the cells to zero pressure, though a cube keeps a shear stress of about 1 GPa, and aged them: it put a vacancy (neutral, and +2) or a proton at each O, or a hydride beside each metal atom, relaxed, undid that and relaxed again, and kept any form that was over 0.04 eV lower with no O–O or metal–metal bond. A wider search can still find lower ones. A sputtered or ALD film isn't made so, and its structure may differ.", "known_errors": "Against PySCF's r²SCAN with all electrons in 11 small molecules, the gradients at In, Ga and Zn were on average 10 to 12% too small with the usual potentials, and 2 to 4% with semicore ones, which free the next s and p shells. With either they were about 4% too small at O, and 3% too large at H. In four cells of amorphous InGaZnO₄, semicore potentials raised In's by 10%, Ga's by 9% and Zn's by 4%. No value here is corrected for that. In five defects' cells with the usual potentials, a cutoff of 600 eV or four k-points moved an element's in r²SCAN by under 1% on average. No larger cell was tried, and no second code has repeated a film.", "lab_check": "Against seven measured couplings of Zn, Ga and O in crystalline oxides and hydroxides, r²SCAN's median miss was 20%, which misses our bar of 15%, LAK's 20% and HSE06's 18%. r²SCAN's were 20 to 26% too small at three Ga, 43% at the one Zn, and up to 17% too large at three O. With semicore potentials, which we tried afterwards, its median miss was 18%. We found none at In or H, or in a film.", "series": "Quadrupole couplings: single H atoms in oxygen vacancies in amorphous InGaZnO₄", "cell": {"name": "cell 5, site 92, from a later search", "atoms_with_no_defect": "In24 Ga24 Zn24 O96", "side_Å": 12.84, "film's_density_g/cm³": 5.84}, "charge": "−1", "hydrogen_is": "H on metal", "metals_about_the_vacant_site_in_the_perfect_film": "In3Ga", "atoms_within_4_Å_of_the_defect_or_described_below,_by_their_numbers_in_this_cell,_xyz_in_Å": "the vacant site: -2.09 0.99 -0.52; H 167: 0.00 0.00 0.00; Ga 32: -1.13 0.21 -1.27; Zn 65: 0.56 0.19 1.55; In 12: -1.89 2.29 0.85; In 4: -3.55 -0.21 0.41; O 76: -2.22 0.87 -2.82; Zn 53: -0.42 -2.28 0.65; O 77: -1.18 -1.72 -1.26; O 117: 0.34 1.12 -2.19; In 23: -3.80 2.00 -2.11; O 122: 1.30 -1.59 1.61; O 105: -3.31 3.36 -0.48; O 139: 2.19 1.13 1.07; O 152: -4.93 1.22 -0.53; O 135: -1.99 -1.27 1.62; O 142: -0.82 1.16 2.49; O 165: -3.71 1.67 1.84; O 154: 0.13 3.08 0.10; Zn 62: 1.73 -0.14 -2.55; O 83: 2.60 -1.39 -1.30; In 9: 3.19 -0.62 0.54; O 85: -4.29 -1.44 -1.32; Ga 47: 0.40 2.94 -1.79; Ga 39: 1.82 2.88 0.94; O 146: -1.06 3.91 -2.39; Ga 31: -1.68 -0.42 3.22; Zn 58: -4.98 2.81 0.84; O 124: 0.88 -3.58 -0.72; Zn 60: -0.02 -2.96 -2.42", "about_this_form": ["A wider search in r²SCAN has since found a lower form at this site and charge.", "In r²SCAN this form's highest filled level lies over the conduction edge or within 0.3 eV of it, so in a larger cell the band may take its electrons.", "Its H is bonded as at charge +1, and metals nearby trap the two further electrons. Except in Ga-rich films with no In, such forms nearly always lie over their site's form at +1 in HSE06, even with the Fermi level at the conduction edge."], "nuclei": [{"nucleus": "²H of atom 167", "is": "an H on metal", "neighbours_(and_how_many_O_each_metal_has)": "Zn at 1.66 Å (3 O), Ga at 1.71 Å (3 O); nearest O at 2.44 and 2.48 Å", "C_Q_MHz": {"r²SCAN": 0.088, "LAK": 0.09, "HSE06": 0.091}, "η": {"r²SCAN": 0.05, "LAK": 0.05, "HSE06": 0.06}}, {"nucleus": "¹⁷O of atom 146", "is": "the most changed O within 4 Å", "neighbours_(and_how_many_O_each_metal_has)": "Ga at 1.85 Å (4 O), In at 2.12 Å (5 O), In at 2.14 Å (5 O)", "from_the_defect_Å": 3.62, "in_the_perfect_film": "Ga at 1.90 Å (4 O), In at 2.18 Å (5 O), In at 2.23 Å (6 O), In at 2.56 Å (6 O)", "moved_from_there_Å": 0.33, "in_the_perfect_film_in_r²SCAN": {"C_Q_MHz": -2.15, "η": 0.71}, "C_Q_MHz": {"r²SCAN": 4.51, "LAK": 4.11, "HSE06": 4.8}, "η": {"r²SCAN": 0.36, "LAK": 0.39, "HSE06": 0.34}}, {"nucleus": "⁶⁷Zn of atom 65", "is": "the nearest metal to an H on metal", "neighbours": "O at 1.93, 1.94 and 1.94 Å; H at 1.66 Å; nearest metal Zn at 2.80 Å", "from_the_defect_Å": 1.66, "in_the_perfect_film": "O at 1.91, 1.95, 2.02 and 2.18 Å; nearest metal Ga at 2.64 Å", "moved_from_there_Å": 0.94, "in_the_perfect_film_in_r²SCAN": {"C_Q_MHz": 42.7, "η": 0.2}, "C_Q_MHz": {"r²SCAN": -12.3, "LAK": -12.5, "HSE06": -12.9}, "η": {"r²SCAN": 0.89, "LAK": 0.84, "HSE06": 0.84}}, {"nucleus": "¹¹⁵In of atom 12", "is": "a metal with a share of the trapped electrons", "neighbours": "O at 2.16, 2.17, 2.22, 2.26 and 2.30 Å; nearest metal In at 3.03 Å", "from_the_defect_Å": 1.9, "in_the_perfect_film": "O at 2.11, 2.11, 2.17, 2.20, 2.21 and 2.28 Å; nearest metal Zn at 3.13 Å", "moved_from_there_Å": 0.21, "s_electrons_gained_in_r²SCAN": 0.07, "in_the_perfect_film_in_r²SCAN": {"C_Q_MHz": -148, "η": 0.07}, "C_Q_MHz": {"r²SCAN": -79, "LAK": -86, "HSE06": 83}, "η": {"r²SCAN": 0.95, "LAK": 0.9, "HSE06": 0.99}}, {"nucleus": "¹¹⁵In of atom 4", "is": "a metal with a share of the trapped electrons", "neighbours": "O at 2.13, 2.20, 2.24, 2.25 and 2.36 Å; nearest metal Ga at 2.97 Å", "from_the_defect_Å": 2.1, "in_the_perfect_film": "O at 2.13, 2.17, 2.18, 2.21, 2.25 and 2.27 Å; nearest metal Zn at 3.05 Å", "moved_from_there_Å": 0.16, "s_electrons_gained_in_r²SCAN": 0.06, "in_the_perfect_film_in_r²SCAN": {"C_Q_MHz": 99, "η": 0.91}, "C_Q_MHz": {"r²SCAN": 151, "LAK": 155, "HSE06": 160}, "η": {"r²SCAN": 0.67, "LAK": 0.74, "HSE06": 0.68}}], "other_atoms_within_4_Å": {"columns": "the atom (and its neighbours), its distance from the defect in Å, C_Q in MHz in the perfect film in r²SCAN, the same here in r²SCAN, LAK and HSE06, and η here in r²SCAN", "rows": ["Ga 32 (3 O and 1 H, was 4 O) 1.44 -15.1 8.4 7.3 8.3 0.85", "O 76 (InGa2) 2.31 5.73 6.17 5.80 6.37 0.24", "Zn 53 (5 O) 2.41 -7.4 5.6 5.7 5.8 0.95", "O 77 (GaZn3) 2.44 -4.02 -3.29 -3.15 -3.44 0.23", "O 117 (Ga2Zn) 2.49 5.76 5.56 5.26 5.72 0.44", "In 23 (5 O, was 6 O) 2.55 141 156 157 167 0.92", "O 122 (In2Zn2) 2.61 -2.85 4.04 3.77 4.19 0.75", "O 105 (In3Zn) 2.67 1.90 1.60 1.48 1.81 0.63", "O 139 (InGaZn) 2.68 5.81 5.25 4.93 5.44 0.91", "O 152 (In3Zn) 2.85 3.22 3.47 3.31 3.60 0.23", "O 135 (InGaZn) 2.86 5.83 5.19 4.94 5.33 0.43", "O 142 (In2GaZn) 2.87 -2.03 2.10 1.97 2.22 0.93", "O 165 (In2Zn2) 2.94 2.57 3.75 3.48 3.80 0.34", "O 154 (InGa2) 3.08 3.62 3.60 3.38 3.78 0.77", "Zn 62 (4 O) 3.09 -13.5 -17.1 -17.4 -18.0 0.60", "O 83 (In2GaZn) 3.22 2.82 2.20 2.08 2.27 0.79", "In 9 (6 O) 3.29 -268 235 234 247 0.87", "O 85 (InGaZn2) 3.38 -2.88 2.79 2.65 2.90 0.83", "Ga 47 (4 O) 3.41 -13.4 15.5 15.7 16.1 0.59", "Ga 39 (4 O) 3.53 20.6 24.2 24.4 25.2 0.49", "Ga 31 (4 O) 3.66 24.9 22.3 22.3 23.4 0.65", "Zn 58 (5 O) 3.68 20.8 28.4 29.0 28.4 0.53", "O 124 (Ga2Zn2) 3.76 -2.91 2.86 2.73 -3.03 0.98", "Zn 60 (6 O) 3.83 16.0 16.2 16.8 16.4 0.35"]}, "run_times": ["r²SCAN ground state, with core levels and field gradients, in VASP, 2 runs (168 atoms): 377 to 502 s each on 16 vCPUs (AMD EPYC).", "LAK ground state, with core levels and field gradients, in VASP (168 atoms): 886 s on 16 vCPUs (AMD EPYC).", "HSE06 ground state, with core levels and field gradients, in VASP (168 atoms): 3,195 s on 16 vCPUs (Intel Xeon)."]}